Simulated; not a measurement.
{"formula": "C24H40CoN2Si2", "space_group": "P-1", "property": "orbital make-up of the electronic states", "method": {"name": "r²SCAN+rVV10, with Löwdin's projections of the states", "program": "our DFT code", "known_error": "In our tests on 61 crystals, our DFT code and VASP agreed within 0.05 eV on a centre and 1 point on a share nine times in ten, but another choice of orbitals often changes a share by 10 to 60% of itself, and typically moves a centre by 0.1 eV, or by 0.3 for an early metal's d and 0.7 for a metal's p."}, "notes": ["Our DFT code projects the states on free atoms' orbitals, made orthogonal by Löwdin's method, and our own script averages over energy, so counts and shares are approximate.", "A shell's centre is the mean energy of the middle 80% of its filled states, over all its element's atoms, and its marks are the means around their 10% and 90% points. Its count includes its share of the bonds, so a formally empty shell has one too.", "What a shell has below the lowest energy that is counted, as in the 2s bands of N, O and F, is left out, so its count can be short.", "Energies are from the valence-band top, and states are counted down to −12 eV. A shell may have gaps between its marks, so its centre is a mean and needn't be a level. Weight in a distant band can pull a mark far out, and the centre too.", "The shares of the highest filled and the lowest empty state are means over any states that are degenerate with them. Those within 0.3 eV can differ, since a flatter band nearby can outweigh that state.", "The rest of the states lies in shells that aren't named, such as most elements' outer s, or in no orbital, as between the atoms. Most metals' empty p shells aren't projected on, so their neighbours' counts and shares take in part of that weight.", "The remaining notes are on the crystal's structure and ground state.", "Without a U, the gap in r²SCAN+rVV10 of a compound with moments on an open d shell can be several times too narrow.", "r²SCAN+rVV10 can choose the wrong magnetic order, or give one to a crystal that really has none."], "caution": "The crystal's structure or ground state is in some doubt; see the notes after the results.", "values": {"filled_shells": {"N 2p": {"electrons_per_atom": 3.1, "centre_eV": -5.82, "lower_mark_eV": -9.5, "upper_mark_eV": -1.5}, "H 1s": {"electrons_per_atom": 0.6, "centre_eV": -6.83, "lower_mark_eV": -9.8, "upper_mark_eV": -5.0}, "Co 3d": {"electrons_per_atom": 7.6, "centre_eV": -2.31, "lower_mark_eV": -4.8, "upper_mark_eV": -1.1}, "Si 3p": {"electrons_per_atom": 1.5, "centre_eV": -4.87, "lower_mark_eV": -8.0, "upper_mark_eV": -3.8}, "C 2p": {"electrons_per_atom": 3.1, "centre_eV": -6.31, "lower_mark_eV": -9.6, "upper_mark_eV": -3.3}}, "shares_within_0.3_eV_of_the_valence_band_top_percent": {"C 2p": 58, "Co 3d": 38, "N 2p": 1, "H 1s": 1, "Si 3p": 1, "the rest": 2}, "shares_within_0.3_eV_of_the_conduction_band_bottom_percent": {"C 2p": 50, "Co 3d": 45, "H 1s": 1, "the rest": 3}, "shares_of_the_highest_filled_state_percent": {"C 2p": 58, "Co 3d": 37, "N 2p": 1, "Si 3p": 1, "H 1s": 1, "the rest": 2}, "shares_of_the_lowest_empty_state_percent": {"C 2p": 49, "Co 3d": 45, "H 1s": 2, "the rest": 4}, "other_spins_edge_below_the_valence_band_top_eV": 1.21, "other_spins_edge_above_the_conduction_band_bottom_eV": 0.54, "top_and_bottom_have_opposite_spins": false}, "structure": {"cell": {"a": 7.61, "b": 9.224, "c": 10.204, "alpha": 105.52, "beta": 109.3, "gamma": 103.06}, "sites": [["N", "2i", 0.2399, 0.14, 0.475], ["H", "2i", 0.0207, 0.7632, 0.6408], ["H", "2i", 0.0665, 0.6197, 0.3343], ["H", "2i", 0.0935, 0.5881, 0.1644], ["H", "2i", 0.1232, 0.0725, 0.7863], ["H", "2i", 0.1429, 0.9738, 0.5641], ["H", "2i", 0.1719, 0.6493, 0.6087], ["H", "2i", 0.2114, 0.3144, 0.0412], ["H", "2i", 0.2176, 0.5107, 0.2947], ["H", "2i", 0.2031, 0.895, 0.4133], ["H", "2i", 0.2414, 0.2629, 0.6778], ["H", "2i", 0.281, 0.8466, 0.7403], ["H", "2i", 0.2871, 0.3831, 0.5743], ["H", "2i", 0.3692, 0.5873, 0.0277], ["H", "2i", 0.3934, 1.0028, 0.1148], ["H", "2i", 0.3958, 0.0174, 0.5921], ["H", "2i", 0.408, 0.5482, 0.8623], ["H", "2i", 0.4337, 0.2904, 0.2645], ["H", "2i", 0.4773, 0.3202, 0.6726], ["H", "2i", 0.497, 0.7468, -0.0077], ["H", "2i", 0.5113, 0.3839, 0.4687], ["Co", "1a", 0, 0, 0], ["Si", "2i", 0.1339, 0.6593, 0.8424], ["C", "2i", 0.0234, 0.09, 0.8388], ["C", "2i", 0.07, 0.2183, 0.9751], ["C", "2i", 0.0803, 0.533, 0.2447], ["C", "2i", 0.0984, 0.8019, 0.9912], ["C", "2i", 0.153, 0.7368, 0.6946], ["C", "2i", 0.1778, 0.0099, 0.2177], ["C", "2i", 0.2462, 0.9497, 0.1068], ["C", "2i", 0.2459, 0.9992, 0.5132], ["C", "2i", 0.2886, 0.1515, 0.3565], ["C", "2i", 0.3165, 0.2843, 0.6065], ["C", "2i", 0.3737, 0.6324, 0.9398], ["C", "2i", 0.4184, 0.2838, 0.3645]], "relaxed_in": "r²SCAN+rVV10", "starting_structure": "a measured one from the Crystallography Open Database"}, "ground_state": {"method": "r²SCAN+rVV10", "program": "our DFT code", "energy_above_hull_meV_per_atom": 182, "magnetic_order": "ferromagnetic", "kind_of_order_is_decided_in_this_method": false}, "notes_on_the_results": {"notes": ["The remaining notes are on the crystal's structure and ground state.", "Its volume ends 6% smaller than in the measured structure from which it began. The calculation leaves out thermal and zero-point expansion.", "The magnetic order is undecided, since the lowest states are too close to rank with confidence. The spins lie 7.6 Å or more apart and hardly couple, so they would be paramagnetic at all but the lowest temperatures."]}, "run_times": {"this_property": ["Our DFT code, r²SCAN+rVV10 single point with density of states (69 atoms, 80 k-points, 441-point k-mesh for the density of states, spin-polarised): 6.8 min on 16 vCPUs (AMD EPYC)."]}}